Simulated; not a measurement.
{"formula": "Ba2MgAs2", "space_group": "Cmc2_1", "property": "piezoelectric response", "method": {"name": "r²SCAN+rVV10, from the Berry phases and stresses of strained cells, the Born charges and the vibrations at Γ, at 0 K, with the response to a field in r²SCAN", "program": "dft", "known_error": "In our tests of r²SCAN on three crystals like wurtzite, d₃₃ was 2 to 20% from the measured one, and a soft crystal's coefficients, or those whose electrons' and atoms' parts largely cancel, can be much further off."}, "notes": ["The coefficients are the independent ones of one domain, in Voigt's notation, with x along a and y in the plane of a and b. e is for a held strain, and d for a free crystal. Both change sign in the inverted crystal.", "The remaining notes are on the crystal's structure and ground state.", "The gap in r²SCAN+rVV10 is typically 20 to 30% too narrow, by our tests."], "structure": {"cell": {"a": 4.58, "b": 17.3, "c": 8.138}, "sites": [["Ba", "4a", 0, 0.0422, 0], ["Ba", "4a", 0, 0.2037, 0.3275], ["Mg", "4a", 0, 0.4072, 0.1411], ["As", "4a", 0, 0.168, 0.7135], ["As", "4a", 0, 0.4437, 0.8031]], "relaxed_in": "r²SCAN+rVV10", "starting_structure": "a calculated one from the Open Quantum Materials Database"}, "values": {"largest_longitudinal_e_C_per_m2": 0.4, "largest_longitudinal_d_pC_per_N": 13.1, "largest_shear_d_pC_per_N": 22.9, "size_of_hydrostatic_d_pC_per_N": 0.8, "largest_longitudinal_g_mV_m_per_N": 90.1, "largest_thickness_coupling_k2_percent": 2.0, "largest_shear_thickness_coupling_k2_percent": 5.7, "largest_clamped_film_e31f_C_per_m2": 0.54, "largest_harvesting_figure_GPa": 2.1, "e_C_per_m2": {"e15": -0.04, "e24": -0.35, "e31": 0.03, "e32": -0.33, "e33": 0.4}, "d_pC_per_N": {"d15": -1.4, "d24": -17.0, "d31": -0.5, "d32": -11.7, "d33": 13.1}, "elastic_constants_GPa": {"C11": 79.5, "C12": 22.2, "C13": 25.3, "C22": 60.1, "C23": 29.1, "C33": 57.5, "C44": 20.7, "C55": 30.8, "C66": 29.0}}, "ground_state": {"method": "r²SCAN+rVV10", "program": "dft", "energy_above_hull_meV_per_atom": 0, "magnetic_order": "none"}, "notes_on_the_results": {"notes": ["The longitudinal e is largest in size along c, at +0.40 C/m². Of that, +0.03 comes from the electrons with the atoms held, and +0.37 from the atoms' shifts, to which the vibration at 118 cm⁻¹ (59% As and 38% Ba, by kinetic energy) gives +0.22.", "A plate's most nearly longitudinal thickness vibration has a coupling k² of up to 2.0%, with the plate's normal along c. Along it, the static permittivity with the cell held is 15.3, and the stiffness against stretching is 57 GPa. A shear thickness vibration's k² is up to 5.7%, with the normal along (x, y, z) = (0.00, 0.51, 0.86). Its motion is along (x, y, z) = (0.00, 0.83, −0.56), with an e of 0.36 C/m² in size and a stiffness at zero field of 16.0 GPa. The static permittivity along that normal is 15.4.", "In a film that its substrate holds in the plane, the transverse coefficient e₃₁,f, which is the charge on its faces for a stretch in the plane, is up to 0.54 C/m² in size, with the film's normal along c. With that normal, e₃₁,f is −0.54 C/m² for a stretch along (x, y, z) = (0.00, 1.00, 0.00), against −0.15 for one across that. Of the −0.54, +0.02 comes from the electrons with the atoms held, and −0.56 from the atoms' shifts. The harvesting figure e₃₁,f²/ε is up to 2.1 GPa, with the normal along c, where the film's relative permittivity is 15.6.", "In size, the largest longitudinal d is 13.1 pC/N, along c. The largest voltage coefficient g of a plate with electrodes on its faces, which is d over the free crystal's permittivity, both along its normal, is 90.1 mV m/N, along c. The largest shear coefficient of any cut is 22.9 pC/N in size, with the field along (x, y, z) = (0.00, 0.52, 0.86), and the shear in a plane that contains the field. The hydrostatic coefficient, which is the polarisation that an equal pressure on all sides gives, is 0.8 pC/N in size. For a field along the polar axis, in whichever sense gives the larger result, the least of the three principal strain coefficients is −11.7 pC/N."]}, "run_times": {"this_property": ["r²SCAN+rVV10 finite-difference Γ-point phonons with their ground state (10 atoms, 80 k-points): 72 s on 16 vCPUs (AMD EPYC).", "r²SCAN DFPT permittivity and Born charges with their ground state (10 atoms, 80 k-points, further k-points of its own for the field's response): 56 s on 16 vCPUs (AMD EPYC).", "r²SCAN+rVV10 single point with Berry-phase polarisation (10 atoms, 196 k-points): 32 s on 4 vCPUs (Intel Xeon).", "r²SCAN+rVV10 single point with Berry-phase polarisation, 6 runs (10 atoms, 196 k-points): 12 to 15 s each on 16 vCPUs (AMD EPYC), summing to 81 s.", "Together these used 58 vCPU-minutes."]}}